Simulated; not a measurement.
{"material": "amorphous SiO₂/largely crystalline HfO₂ with an oxide layer of 75% Y and 25% Sc", "family": "dipole layers between amorphous silica and largely crystalline hafnia", "design": {"dopant": "Y", "codopant": "Sc", "share": 25}, "added_cations_1e14_per_cm2": {"Sc": 1.81, "Y": 5.44}, "method": "Learned potentials made this structure. NEP89 quenched the two films, and PET-MAD relaxed them, and then, with every mass set to 25 u, melted the middle of the stack at 5000 K, held it at 3200 K for 4.5 ps, cooled it to 1400 K in 9 ps and then to 100 K, and relaxed it. r²SCAN at 500 eV (PAW, Γ point, dipole correction) then relaxed it for up to 12 steps, towards 0.12 eV/Å. Atoms tagged 0 stayed where the potentials put them, and those tagged 2 moved as one body. The undoped stacks' and crystalline oxides' values were calculated beforehand in the DFT code, with the same PAW files. A threshold shift is the vacuum step of a blank, which is the same stack with a layer of HfO₂, less this stack's.", "check_against_measurements": "This method missed its check: for six elements, differences between mean shifts were 0.32 V off, where 0.25 was allowed and predicting no change gives 0.44. That supports a large change's direction, and not its size. The other quantities are unchecked. Measured with Sc alone, in other stacks: −0.05 V for a whole film of its oxide, with fixed charge taken out (Adachi et al., ECS Transactions 11(4), 157, 2007). Measured with Y alone, in other stacks: −0.14 V for 0.1 nm of its oxide, and −0.22 V for 0.7 nm (Zheng et al., IEEE Transactions on Electron Devices, 2022).", "limits": "There is no silicon channel, gate metal or fixed charge, and the layer was put at the interface by hand. The potentials have no explicit long-range electrostatics. PET-MAD's energies favour large dipoles more than r²SCAN's do, so it probably exaggerates differences between layers. The slab's free faces can set its gap. The melt's height is fixed by an assumed volume for each oxide, which the added thickness mostly repeats.", "note": "This is one small glass. Its step scatters from glass to glass by 0.6 to 1.2 V, depending on the layer, so only the mean of many is a prediction. A state's shares are as the DFT code divides it among the atoms, and another division would give other shares.", "zero_of_the_shifts": "The blank only adds HfO₂ to HfO₂, which should shift nothing, yet its vacuum step lies 0.26 ± 0.05 V from that of the stack with no layer, for an unknown cause. So the zero of these shifts is unsure by about that much, and those from the blank were mostly more negative than the measured ones.", "threshold_shift_of_all_cells_V": {"mean": -0.371, "standard_error": 0.071, "cells": 128, "mean_from_the_stack_with_no_layer": -0.106}, "r2SCAN": {"vacuum_step_hafnia_less_silica_eV": -0.235, "slab_gap_eV": 3.906, "highest_filled_state_shares": {"Si": 0.0, "O": 0.96, "Hf": 0.04, "Sc": 0.0, "Y": 0.0}, "lowest_empty_state_shares": {"Si": 0.08, "O": 0.52, "Hf": 0.12, "Sc": 0.13, "Y": 0.15}, "threshold_shift_V": -1.292, "largest_force_left_eV_per_angstrom": 0.091, "dopants": {"Sc": {"effective_coordination_number": 5.06, "oxygen_bond_angstrom": 2.067, "share_of_its_oxygens_on_Si": 0.18, "share_of_its_oxygens_on_Hf": 0.82}, "Y": {"effective_coordination_number": 5.11, "oxygen_bond_angstrom": 2.268, "share_of_its_oxygens_on_Si": 0.54, "share_of_its_oxygens_on_Hf": 0.58}}, "Si_O_Si_bridges": 41, "oxygens_on_one_Si": 14, "O_O_bonds": 0}, "structure_from_the_learned_potentials": {"cell_angstrom": [10.5, 10.5, 29.0], "elements": "Si Si O O Si O Si O Si Si O O O O O O Si O O Si O O Si O O O O O Si O O O O Si O O Si Si O O Si O Si Si O O Si Si O O O O O O Si O O O O O O O Si O O Si O Si Si O O Si O O O Hf Hf O Hf Hf O Hf Hf O O O O O O Hf O O O O O O O O O Hf Hf O O O Hf Hf O O O Hf O O O O Hf O Hf O O Hf Hf O Hf Hf Hf Hf O O O O O Hf O Hf O O O O O Hf O O O Hf O O Sc O O Y O Sc O Y Y O O Y O Y O O O Y", "tags": "10101111000111100010000110110000000110011110001110101001110001100001000111221222111212212211122122212112111212222121112212112121112222112121112211111111111111111111", "positions_angstrom": [[10.053, 1.843, 12.061], [3.743, 7.962, 6.128], [1.366, 4.489, 11.602], [6.683, 7.696, 8.023], [10.455, 4.81, 12.28], [1.223, 7.762, 9.508], [9.032, 8.525, 12.035], [2.708, 5.626, 9.147], [7.82, 4.75, 7.181], [2.595, 2.684, 7.458], [5.491, 1.182, 6.295], [5.582, 9.21, 16.616], [3.322, 6.172, 14.276], [6.682, 1.72, 12.656], [7.916, 9.739, 12.521], [7.615, 5.301, 8.7], [2.109, 6.927, 8.438], [10.08, 1.79, 8.294], [6.606, 6.468, 10.536], [6.416, 6.373, 8.908], [4.412, 10.348, 8.257], [3.906, 3.559, 7.777], [4.159, 0.345, 6.72], [10.307, 8.58, 12.905], [8.005, 7.24, 12.43], [9.396, 4.462, 7.018], [7.043, 4.543, 12.375], [4.117, 1.099, 10.722], [6.806, 7.455, 6.412], [1.114, 6.364, 7.306], [6.284, 1.548, 8.791], [2.072, 2.208, 8.894], [2.573, 7.153, 5.276], [4.028, 4.717, 8.898], [5.128, 5.672, 8.245], [0.714, 1.789, 10.902], [10.449, 8.742, 9.313], [6.64, 1.864, 7.226], [7.368, 5.939, 6.156], [8.779, 1.257, 11.215], [7.39, 0.593, 11.681], [6.699, 3.501, 14.822], [1.527, 0.55, 13.868], [9.496, 8.738, 6.484], [3.752, 9.564, 5.828], [1.523, 3.654, 6.784], [5.797, 0.364, 16.365], [0.74, 1.334, 9.328], [4.422, 4.071, 10.284], [0.493, 5.216, 5.088], [9.245, 5.392, 11.233], [6.892, 3.44, 6.949], [3.539, 3.018, 16.662], [9.544, 8.254, 8.045], [1.056, 6.641, 5.714], [9.317, 8.672, 10.472], [6.054, 4.024, 17.996], [0.659, 10.216, 9.272], [3.296, 7.754, 7.693], [2.926, 1.389, 6.567], [8.011, 1.134, 6.828], [9.8, 3.299, 12.654], [6.359, 3.302, 13.218], [10.473, 7.84, 5.531], [5.292, 7.533, 5.796], [9.605, 1.288, 6.8], [10.063, 10.273, 6.418], [5.17, 0.63, 9.58], [0.107, 3.94, 6.08], [7.954, 8.522, 5.941], [10.096, 2.412, 5.692], [7.713, 5.794, 11.568], [5.863, 2.546, 20.164], [8.938, 7.62, 18.101], [1.716, 4.003, 22.095], [8.436, 0.502, 23.476], [4.378, 7.496, 15.214], [4.435, 7.507, 21.901], [3.189, 0.504, 23.486], [5.85, 2.253, 22.376], [1.076, 5.83, 20.202], [7.682, 7.136, 16.605], [1.439, 9.153, 17.082], [9.687, 4.006, 21.89], [0.129, 0.247, 17.786], [9.686, 0.505, 21.894], [4.485, 2.257, 23.852], [1.32, 0.575, 15.499], [4.435, 0.507, 21.898], [0.603, 5.754, 22.376], [0.092, 5.78, 13.543], [2.869, 9.452, 18.622], [5.055, 8.773, 13.68], [9.684, 7.505, 21.891], [1.716, 7.506, 22.096], [0.781, 9.284, 20.279], [9.734, 2.256, 23.85], [7.294, 9.255, 23.9], [7.293, 5.75, 23.905], [4.922, 5.746, 18.599], [5.85, 9.254, 22.378], [9.694, 2.376, 16.029], [0.406, 2.207, 20.281], [2.043, 2.254, 23.912], [7.758, 7.738, 19.828], [10.069, 0.289, 19.77], [8.555, 9.579, 19.792], [2.044, 9.254, 23.911], [5.111, 0.733, 17.864], [3.188, 7.504, 23.488], [6.965, 0.504, 22.085], [4.435, 4.011, 21.901], [1.715, 0.504, 22.098], [6.391, 6.762, 14.997], [0.603, 2.254, 22.38], [0.736, 4.152, 18.089], [7.321, 3.983, 19.827], [2.563, 2.124, 18.911], [9.735, 9.25, 23.851], [8.439, 7.5, 23.477], [8.055, 3.23, 16.6], [7.292, 2.251, 23.899], [4.474, 2.577, 18.568], [4.862, 9.114, 18.585], [0.602, 9.253, 22.379], [2.026, 7.693, 19.83], [6.966, 4.004, 22.086], [8.424, 2.964, 18.54], [5.016, 0.803, 15.048], [3.573, 4.425, 19.246], [6.962, 7.502, 22.092], [3.188, 4.004, 23.487], [9.734, 5.751, 23.848], [8.438, 4.001, 23.475], [8.595, 5.708, 19.764], [6.397, 7.356, 18.204], [4.485, 5.755, 23.862], [2.797, 8.456, 15.858], [2.042, 5.754, 23.907], [1.681, 3.791, 19.78], [6.012, 9.025, 20.17], [6.113, 5.674, 20.251], [4.487, 9.256, 23.857], [5.848, 5.752, 22.384], [4.735, 3.386, 13.145], [8.556, 5.288, 16.748], [10.037, 5.871, 18.389], [8.03, 8.784, 15.438], [2.289, 9.706, 13.397], [1.358, 2.298, 16.98], [1.094, 7.422, 18.114], [6.928, 8.306, 13.873], [4.508, 6.025, 16.665], [9.385, 0.085, 15.755], [2.992, 3.113, 11.5], [6.313, 10.435, 10.657], [10.465, 0.842, 13.307], [1.227, 7.539, 14.112], [2.501, 1.73, 13.318], [4.435, 4.299, 15.229], [7.322, 1.013, 16.388], [3.895, 7.336, 19.224], [0.121, 8.638, 15.721], [4.287, 0.289, 13.096]]}, "structure_after_r2SCAN": {"cell_angstrom": [10.5, 10.5, 29.0], "elements": "Si Si O O Si O Si O Si Si O O O O O O Si O O Si O O Si O O O O O Si O O O O Si O O Si Si O O Si O Si Si O O Si Si O O O O O O Si O O O O O O O Si O O Si O Si Si O O Si O O O Hf Hf O Hf Hf O Hf Hf O O O O O O Hf O O O O O O O O O Hf Hf O O O Hf Hf O O O Hf O O O O Hf O Hf O O Hf Hf O Hf Hf Hf Hf O O O O O Hf O Hf O O O O O Hf O O O Hf O O Sc O O Y O Sc O Y Y O O Y O Y O O O Y", "tags": "10101111000111100010000110110000000110011110001110101001110001100001000111221222111212212211122122212112111212222121112212112121112222112121112211111111111111111111", "positions_angstrom": [[9.936, 1.783, 11.972], [3.743, 7.962, 6.128], [1.227, 4.459, 11.519], [6.683, 7.696, 8.023], [10.317, 4.731, 12.214], [1.211, 7.756, 9.506], [8.926, 8.508, 11.974], [2.708, 5.626, 9.141], [7.82, 4.75, 7.181], [2.595, 2.684, 7.458], [5.491, 1.182, 6.295], [5.234, 9.108, 16.375], [3.036, 6.138, 14.029], [6.606, 1.71, 12.575], [7.82, 9.717, 12.478], [7.615, 5.301, 8.7], [2.109, 6.927, 8.438], [10.08, 1.79, 8.294], [6.525, 6.45, 10.525], [6.416, 6.373, 8.908], [4.412, 10.348, 8.257], [3.906, 3.559, 7.777], [4.159, 0.345, 6.72], [10.234, 8.529, 12.779], [7.934, 7.208, 12.364], [9.396, 4.462, 7.018], [6.914, 4.516, 12.342], [4.054, 1.104, 10.654], [6.806, 7.455, 6.412], [1.114, 6.364, 7.306], [6.284, 1.548, 8.791], [2.072, 2.208, 8.894], [2.573, 7.153, 5.276], [4.028, 4.717, 8.898], [5.128, 5.672, 8.245], [0.642, 1.764, 10.861], [10.436, 8.738, 9.317], [6.64, 1.864, 7.226], [7.368, 5.939, 6.156], [8.676, 1.209, 11.098], [7.302, 0.566, 11.63], [6.403, 3.438, 14.733], [1.35, 0.482, 13.78], [9.496, 8.738, 6.484], [3.752, 9.564, 5.828], [1.523, 3.654, 6.784], [5.459, 0.259, 16.183], [0.738, 1.314, 9.307], [4.382, 4.051, 10.278], [0.493, 5.216, 5.088], [9.128, 5.324, 11.165], [6.892, 3.44, 6.949], [3.108, 2.944, 16.422], [9.544, 8.254, 8.045], [1.056, 6.641, 5.714], [9.243, 8.696, 10.415], [5.616, 3.902, 17.796], [0.673, 10.199, 9.242], [3.296, 7.754, 7.693], [2.926, 1.389, 6.567], [8.011, 1.134, 6.828], [9.67, 3.226, 12.572], [6.18, 3.261, 13.123], [10.473, 7.84, 5.531], [5.292, 7.533, 5.796], [9.605, 1.288, 6.8], [10.063, 10.273, 6.418], [5.145, 0.634, 9.558], [0.107, 3.94, 6.08], [7.954, 8.522, 5.941], [10.096, 2.412, 5.692], [7.62, 5.747, 11.548], [5.316, 2.432, 19.941], [8.523, 7.521, 17.958], [1.048, 3.894, 21.843], [7.768, 0.393, 23.224], [4.096, 7.44, 14.992], [3.766, 7.399, 21.649], [2.521, 0.396, 23.234], [5.182, 2.145, 22.124], [0.546, 5.725, 19.982], [7.315, 7.043, 16.454], [1.076, 9.082, 16.941], [9.019, 3.898, 21.638], [-0.309, 0.138, 17.573], [9.018, 0.396, 21.642], [3.817, 2.149, 23.6], [1.082, 0.469, 15.392], [3.767, 0.399, 21.646], [-0.065, 5.646, 22.124], [-0.1, 5.652, 13.512], [2.425, 9.381, 18.534], [4.815, 8.7, 13.458], [9.016, 7.397, 21.639], [1.047, 7.398, 21.844], [0.206, 9.165, 20.031], [9.065, 2.148, 23.598], [6.625, 9.146, 23.648], [6.625, 5.641, 23.653], [4.457, 5.625, 18.342], [5.182, 9.146, 22.126], [9.318, 2.275, 15.844], [-0.109, 2.107, 20.033], [1.375, 2.146, 23.66], [7.263, 7.642, 19.651], [9.523, 0.2, 19.516], [7.997, 9.495, 19.536], [1.376, 9.146, 23.659], [4.67, 0.622, 17.617], [2.52, 7.396, 23.236], [6.297, 0.395, 21.833], [3.767, 3.903, 21.649], [1.047, 0.396, 21.846], [6.091, 6.689, 14.781], [-0.066, 2.145, 22.128], [0.278, 4.058, 17.903], [6.82, 3.879, 19.652], [2.105, 2.019, 18.695], [9.066, 9.142, 23.599], [7.771, 7.392, 23.225], [7.696, 3.125, 16.473], [6.624, 2.143, 23.647], [4.013, 2.464, 18.329], [4.397, 8.973, 18.333], [-0.066, 9.145, 22.127], [1.573, 7.62, 19.663], [6.297, 3.896, 21.834], [7.956, 2.804, 18.42], [4.752, 0.747, 14.841], [3.084, 4.329, 18.959], [6.294, 7.394, 21.84], [2.52, 3.895, 23.235], [9.066, 5.643, 23.596], [7.77, 3.893, 23.223], [8.059, 5.597, 19.547], [5.962, 7.244, 17.994], [3.817, 5.646, 23.61], [2.504, 8.31, 15.794], [1.374, 5.646, 23.655], [1.224, 3.68, 19.585], [5.456, 8.914, 19.942], [5.562, 5.559, 20.027], [3.819, 9.148, 23.605], [5.18, 5.643, 22.132], [4.567, 3.321, 12.968], [8.163, 5.181, 16.598], [9.614, 5.781, 18.252], [7.717, 8.687, 15.288], [2.12, 9.649, 13.303], [0.947, 2.25, 16.772], [0.678, 7.337, 17.94], [6.678, 8.219, 13.702], [4.203, 5.915, 16.381], [9.045, -0.02, 15.578], [2.863, 3.09, 11.406], [6.232, 10.386, 10.615], [10.298, 0.755, 13.19], [1.004, 7.427, 14.057], [2.304, 1.68, 13.216], [4.059, 4.201, 15.016], [6.98, 0.891, 16.249], [3.397, 7.206, 18.909], [-0.196, 8.557, 15.555], [4.069, 0.191, 12.909]]}, "run_times": ["melt and quench of 2 cells with the learned potential PET-MAD, 64 runs (164 atoms): 2,374 to 6,176 s each on 4 vCPUs (AMD EPYC, Intel Xeon).", "r²SCAN relaxation, 128 runs (164 atoms): 116 to 1,543 s each on 16 vCPUs (AMD EPYC, Intel Xeon).", "HSE06 single point, 4 runs (164 atoms): 417 to 856 s each on 16 vCPUs (AMD EPYC, Intel Xeon)."]}